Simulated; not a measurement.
{"formula": "Pd14PtCu", "space_group": "Amm2", "property": "orbital make-up of the electronic states", "method": {"name": "r²SCAN, with Löwdin's projections of the states", "program": "our DFT code", "known_error": "In our tests on 61 crystals, our DFT code and VASP agreed within 0.05 eV on a centre and 1 point on a share nine times in ten, but another choice of orbitals often changes a share by 10 to 60% of itself, and typically moves a centre by 0.1 eV, or by 0.3 for an early metal's d and 0.7 for a metal's p."}, "notes": ["Our DFT code projects the states on free atoms' orbitals, made orthogonal by Löwdin's method, and our own script averages over energy, so counts and shares are approximate.", "A shell's centre is the mean energy of the middle 80% of its filled states, over all its element's atoms, and its marks are the means around their 10% and 90% points. Its count includes its share of the bonds, so a formally empty shell has one too.", "Energies are from the Fermi level, and states are counted down to −12 eV. A shell may have gaps between its marks, so its centre is a mean and needn't be a level. Weight in a distant band can pull a mark far out, and the centre too.", "Densities of states are of both spins, and are converged to about 5%, except beside narrow peaks and in dips. Those at the Fermi level are averaged over about 0.1 eV, so beside a steep edge they take in its tail.", "The rest of the states lies in shells that aren't named, such as most elements' outer s, or in no orbital, as between the atoms. Most metals' empty p shells aren't projected on, so their neighbours' counts and shares take in part of that weight.", "These states are calculated without spin–orbit coupling, which would split Pt 5d.", "The remaining notes are on the crystal's structure and ground state.", "The magnetic orders were compared without spin–orbit coupling, which is strong on Pt, and can change which is lowest."], "caution": "The crystal's structure or ground state is in some doubt; see the notes after the results.", "structure": {"cell": {"a": 9.052, "b": 5.496, "c": 9.531}, "sites": [["Pd", "2a", 0, 0, 0.0001], ["Pd", "2a", 0, 0, 0.5], ["Pd", "4c", 0.25, 0, 0.167], ["Pd", "4c", 0.2522, 0, 0.668], ["Pd", "4d", 0, 0.2494, 0.7505], ["Pd", "4e", 0.5, 0.2498, 0.0844], ["Pd", "8f", 0.2543, 0.2483, 0.916], ["Pt", "2b", 0.5, 0, 0.3328], ["Cu", "2b", 0.5, 0, 0.8333]], "relaxed_in": "r²SCAN", "starting_structure": "a calculated one from the Alexandria database"}, "values": {"filled_shells": {"Pd 4d": {"electrons_per_atom": 9.3, "centre_eV": -2.61, "lower_mark_eV": -4.7, "upper_mark_eV": -0.5}, "Pt 5d": {"electrons_per_atom": 9.0, "centre_eV": -3.03, "lower_mark_eV": -5.1, "upper_mark_eV": -0.5}, "Cu 3d": {"electrons_per_atom": 9.8, "centre_eV": -1.86, "lower_mark_eV": -3.5, "upper_mark_eV": -0.6}}, "states_at_the_fermi_level_per_eV_per_atom": 1.19, "mean_states_per_eV_per_atom_in_ranges_from_the_fermi_level": {"−1.5 to 0 eV": 1.82, "−0.3 to 0 eV": 1.56, "0 to 0.3 eV": 1.08, "0 to 1.5 eV": 0.46}, "shares_at_the_fermi_level_percent": {"Pd 4d": 84, "Pt 5d": 7, "Cu 3d": 2, "the rest": 7}, "states_at_the_fermi_level_per_eV_per_atom_of_its_element": {"Pd 4d": 1.15, "Pt 5d": 1.38, "Cu 3d": 0.33}}, "ground_state": {"method": "r²SCAN", "program": "our DFT code", "energy_above_hull_meV_per_atom": 20, "magnetic_order": "ferromagnetic"}, "notes_on_the_results": {"notes": ["Within 1.5 eV of the Fermi level the density of states, per eV and atom and averaged over about 0.1 eV, is highest (2.19) at −0.35 eV. Within 1.5 eV of the Fermi level it is lowest (0.22) at +1.05 eV.", "The remaining notes are on the crystal's structure and ground state.", "DFT often gives a metal weak moments that the real one lacks, so this one's may not be real."]}, "run_times": {"this_property": ["Our DFT code, r²SCAN single point with density of states (16 atoms, 256 k-points, 1,568-point k-mesh for the density of states, spin-polarised): 6.5 min on 16 vCPUs (Intel Xeon)."]}}